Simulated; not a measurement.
{"material": "amorphous SiO₂/largely crystalline HfO₂ with an oxide layer of 75% Y and 25% Sc", "family": "dipole layers between amorphous silica and largely crystalline hafnia", "design": {"dopant": "Y", "codopant": "Sc", "share": 25}, "added_cations_1e14_per_cm2": {"Sc": 1.81, "Y": 5.44}, "method": "Learned potentials made this structure. NEP89 quenched the two films, and PET-MAD relaxed them, and then, with every mass set to 25 u, melted the middle of the stack at 5000 K, held it at 3200 K for 4.5 ps, cooled it to 1400 K in 9 ps and then to 100 K, and relaxed it. r²SCAN at 500 eV (PAW, Γ point, dipole correction) then relaxed it for up to 12 steps, towards 0.12 eV/Å. Atoms tagged 0 stayed where the potentials put them, and those tagged 2 moved as one body. The undoped stacks' and crystalline oxides' values were calculated beforehand in the DFT code, with the same PAW files. A threshold shift is the vacuum step of a blank, which is the same stack with a layer of HfO₂, less this stack's.", "check_against_measurements": "This method missed its check: for six elements, differences between mean shifts were 0.32 V off, where 0.25 was allowed and predicting no change gives 0.44. That supports a large change's direction, and not its size. The other quantities are unchecked. Measured with Sc alone, in other stacks: −0.05 V for a whole film of its oxide, with fixed charge taken out (Adachi et al., ECS Transactions 11(4), 157, 2007). Measured with Y alone, in other stacks: −0.14 V for 0.1 nm of its oxide, and −0.22 V for 0.7 nm (Zheng et al., IEEE Transactions on Electron Devices, 2022).", "limits": "There is no silicon channel, gate metal or fixed charge, and the layer was put at the interface by hand. The potentials have no explicit long-range electrostatics. PET-MAD's energies favour large dipoles more than r²SCAN's do, so it probably exaggerates differences between layers. The slab's free faces can set its gap. The melt's height is fixed by an assumed volume for each oxide, which the added thickness mostly repeats.", "note": "This is one small glass. Its step scatters from glass to glass by 0.6 to 1.2 V, depending on the layer, so only the mean of many is a prediction. A state's shares are as the DFT code divides it among the atoms, and another division would give other shares.", "zero_of_the_shifts": "The blank only adds HfO₂ to HfO₂, which should shift nothing, yet its vacuum step lies 0.26 ± 0.05 V from that of the stack with no layer, for an unknown cause. So the zero of these shifts is unsure by about that much, and those from the blank were mostly more negative than the measured ones.", "threshold_shift_of_all_cells_V": {"mean": -0.371, "standard_error": 0.071, "cells": 128, "mean_from_the_stack_with_no_layer": -0.106}, "r2SCAN": {"vacuum_step_hafnia_less_silica_eV": -2.405, "slab_gap_eV": 3.88, "highest_filled_state_shares": {"O": 0.95, "Si": 0.02, "Hf": 0.0, "Y": 0.03, "Sc": 0.0}, "lowest_empty_state_shares": {"O": 0.4, "Si": 0.0, "Hf": 0.59, "Y": 0.0, "Sc": 0.0}, "threshold_shift_V": 0.406, "largest_force_left_eV_per_angstrom": 0.099, "dopants": {"Sc": {"effective_coordination_number": 4.71, "oxygen_bond_angstrom": 2.058, "share_of_its_oxygens_on_Si": 0.4, "share_of_its_oxygens_on_Hf": 0.4}, "Y": {"effective_coordination_number": 4.7, "oxygen_bond_angstrom": 2.252, "share_of_its_oxygens_on_Si": 0.57, "share_of_its_oxygens_on_Hf": 0.39}}, "Si_O_Si_bridges": 40, "oxygens_on_one_Si": 16, "O_O_bonds": 0}, "HSE06_on_that_structure": {"vacuum_step_hafnia_less_silica_eV": -2.59, "slab_gap_eV": 4.893}, "structure_from_the_learned_potentials": {"cell_angstrom": [10.5, 10.5, 29.0], "elements": "O O O O Si O O Si O O O Si O O Si O O Si O O O O O O O O O O Si O Si O Si O O Si O Si O O O O Si O Si O O Si O O Si Si Si O O Si O O O O O Si Si O Si Si O Si Si Si O O O O O O O O O O O Hf Hf O Hf Hf O O O O O O O O O O O O O Hf O Hf O Hf O O O Hf O O O O Hf O O O O O Hf O Hf O Hf Hf Hf Hf Hf Hf Hf Hf O O O Hf Hf O O Hf O O O Hf O Hf Y O Y O O O O O Y O Sc Y O O Y O O O Y Sc", "tags": "10111101010011110011001101001001100010001001010101010111000000010100100111211111222121211122212122222212121112221111221211211111212212222222111211111111111111111111", "positions_angstrom": [[1.139, 2.165, 9.488], [8.316, 8.392, 5.349], [2.348, 3.361, 13.314], [2.002, 0.264, 12.468], [1.759, 4.608, 12.48], [7.327, 6.257, 14.176], [6.318, 6.711, 5.171], [0.135, 5.373, 16.687], [1.421, 1.264, 5.424], [0.654, 5.452, 13.271], [6.534, 1.057, 5.849], [5.37, 5.598, 5.862], [6.284, 1.012, 10.312], [4.156, 5.04, 9.52], [9.06, 7.593, 10.746], [0.989, 4.099, 11.135], [9.181, 1.003, 5.491], [1.27, 0.757, 8.721], [8.323, 0.609, 12.864], [10.031, 1.872, 11.52], [0.269, 9.429, 5.625], [5.67, 9.144, 5.657], [8.038, 7.065, 11.897], [3.523, 7.515, 9.022], [2.613, 5.385, 7.465], [5.301, 4.31, 11.904], [7.86, 4.992, 8.027], [8.038, 2.604, 7.207], [4.368, 5.332, 11.126], [3.978, 0.631, 5.625], [2.709, 4.539, 6.081], [9.336, 6.258, 9.865], [4.258, 8.025, 10.396], [3.137, 3.019, 6.378], [5.168, 0.045, 7.923], [8.206, 8.943, 8.249], [1.37, 10.128, 9.865], [0.126, 0.5, 6.008], [1.202, 4.577, 5.489], [2.591, 0.856, 7.794], [9.714, 8.797, 18.124], [9.595, 8.329, 7.671], [6.825, 8.054, 5.932], [5.015, 6.833, 11.146], [2.78, 1.459, 6.294], [5.387, 9.156, 10.119], [8.992, 4.563, 5.687], [7.553, 7.655, 13.335], [10.44, 6.802, 5.697], [3.742, 0.596, 10.335], [10.389, 5.257, 6.17], [2.534, 10.223, 11.035], [3.793, 6.082, 8.306], [10.268, 8.353, 11.459], [9.377, 3.592, 9.707], [9.088, 2.035, 12.833], [3.939, 5.173, 5.193], [8.042, 10.459, 7.684], [7.034, 8.044, 7.561], [0.086, 0.824, 7.62], [4.993, 6.322, 7.263], [9.786, 8.22, 6.055], [7.77, 4.099, 6.677], [8.26, 8.735, 9.837], [9.235, 4.966, 8.896], [5.163, 0.194, 9.546], [6.305, 4.276, 6.019], [5.329, 0.082, 6.3], [0.152, 2.947, 10.46], [7.97, 1.132, 6.572], [10.423, 5.112, 7.804], [3.132, 8.741, 11.314], [4.886, 3.594, 20.227], [1.721, 0.195, 19.269], [5.707, 7.078, 23.775], [9.771, 7.08, 20.178], [4.31, 8.971, 18.178], [6.959, 5.404, 18.194], [4.717, 0.037, 20.235], [7.261, 9.204, 18.869], [8.47, 1.826, 22.013], [1.75, 8.823, 23.402], [4.336, 0.075, 22.302], [10.169, 4.008, 15.96], [9.584, 3.577, 22.302], [5.607, 5.425, 19.647], [5.748, 5.321, 21.819], [9.891, 3.586, 20.24], [7.797, 7.501, 16.73], [6.856, 7.054, 20.058], [8.149, 7.073, 23.828], [2.897, 0.074, 23.826], [3.221, 5.325, 22.014], [9.827, 5.611, 18.123], [0.456, 7.076, 23.774], [4.052, 1.858, 18.164], [5.707, 3.574, 23.777], [0.499, 8.823, 21.817], [2.898, 3.574, 23.829], [1.749, 5.324, 23.401], [8.148, 0.074, 23.826], [7.002, 8.823, 23.403], [4.064, 0.327, 15.867], [1.75, 1.822, 23.402], [1.717, 3.5, 19.177], [0.498, 5.325, 21.815], [1.72, 6.961, 19.479], [0.713, 8.781, 19.455], [4.34, 6.907, 16.319], [3.22, 1.826, 22.013], [8.472, 8.824, 22.013], [8.469, 5.325, 22.012], [8.272, 7.106, 18.626], [0.312, 10.047, 15.172], [10.116, 2.006, 14.095], [3.883, 3.166, 15.798], [8.148, 3.576, 23.829], [5.748, 1.816, 21.82], [3.251, 7.155, 17.876], [0.497, 1.815, 21.818], [2.959, 3.636, 17.451], [6.884, 1.52, 18.376], [7.0, 1.822, 23.404], [5.581, 8.719, 19.733], [2.978, 10.475, 17.481], [0.56, 5.264, 19.712], [0.523, 1.879, 19.68], [10.322, 1.34, 15.966], [4.335, 3.576, 22.306], [5.412, 1.783, 19.651], [2.898, 7.074, 23.827], [5.748, 8.822, 21.819], [9.715, 0.127, 20.129], [9.586, 0.075, 22.3], [7.0, 5.324, 23.404], [3.22, 8.824, 22.012], [0.457, 3.576, 23.771], [4.336, 7.076, 22.303], [5.708, 0.075, 23.775], [0.456, 0.075, 23.774], [4.354, 7.033, 19.965], [8.498, 0.201, 18.387], [8.873, 8.414, 14.004], [9.586, 7.075, 22.3], [2.977, 1.641, 14.252], [1.765, 1.584, 16.535], [5.639, 1.906, 16.119], [6.362, 8.706, 13.235], [9.931, 1.698, 18.02], [1.876, 8.714, 17.587], [2.958, 5.525, 11.895], [10.234, 6.613, 15.739], [6.241, 5.953, 16.112], [5.402, 1.676, 13.744], [9.43, 8.555, 15.929], [9.345, 5.082, 14.134], [6.517, 3.811, 15.35], [8.215, 3.386, 12.926], [6.274, 0.111, 12.302], [4.133, 5.068, 18.201], [8.614, 0.168, 16.401], [1.718, 5.342, 17.163], [10.345, 9.835, 12.946], [6.21, 3.53, 13.391]]}, "structure_after_r2SCAN": {"cell_angstrom": [10.5, 10.5, 29.0], "elements": "O O O O Si O O Si O O O Si O O Si O O Si O O O O O O O O O O Si O Si O Si O O Si O Si O O O O Si O Si O O Si O O Si Si Si O O Si O O O O O Si Si O Si Si O Si Si Si O O O O O O O O O O O Hf Hf O Hf Hf O O O O O O O O O O O O O Hf O Hf O Hf O O O Hf O O O O Hf O O O O O Hf O Hf O Hf Hf Hf Hf Hf Hf Hf Hf O O O Hf Hf O O Hf O O O Hf O Hf Y O Y O O O O O Y O Sc Y O O Y O O O Y Sc", "tags": "10111101010011110011001101001001100010001001010101010111000000010100100111211111222121211122212122222212121112221111221211211111212212222222111211111111111111111111", "positions_angstrom": [[1.141, 2.144, 9.544], [8.316, 8.392, 5.349], [2.35, 3.256, 13.158], [1.848, 0.143, 12.427], [1.726, 4.556, 12.458], [7.115, 6.106, 14.06], [6.318, 6.711, 5.171], [-0.291, 5.12, 16.585], [1.421, 1.264, 5.424], [0.762, 5.419, 13.4], [6.534, 1.057, 5.849], [5.37, 5.598, 5.862], [6.193, 0.998, 10.334], [4.2, 5.008, 9.476], [9.025, 7.555, 10.735], [0.724, 4.08, 11.254], [9.181, 1.003, 5.491], [1.27, 0.757, 8.721], [8.2, 0.492, 12.83], [9.87, 1.778, 11.417], [0.269, 9.429, 5.625], [5.67, 9.144, 5.657], [8.003, 6.933, 11.861], [3.503, 7.497, 9.036], [2.613, 5.385, 7.465], [5.269, 4.243, 11.884], [7.86, 4.992, 8.027], [8.038, 2.604, 7.207], [4.352, 5.265, 11.083], [3.978, 0.631, 5.625], [2.709, 4.539, 6.081], [9.362, 6.24, 9.868], [4.225, 7.979, 10.418], [3.137, 3.019, 6.378], [5.168, 0.045, 7.923], [8.206, 8.943, 8.249], [1.319, 10.067, 9.808], [0.126, 0.5, 6.008], [1.202, 4.577, 5.489], [2.591, 0.856, 7.794], [9.308, 8.609, 18.054], [9.595, 8.329, 7.671], [6.825, 8.054, 5.932], [4.972, 6.78, 11.165], [2.78, 1.459, 6.294], [5.338, 9.134, 10.146], [8.992, 4.563, 5.687], [7.38, 7.514, 13.258], [10.44, 6.802, 5.697], [3.661, 0.517, 10.346], [10.389, 5.257, 6.17], [2.442, 10.124, 11.006], [3.793, 6.082, 8.306], [10.21, 8.291, 11.505], [9.326, 3.556, 9.651], [9.026, 1.887, 12.79], [3.939, 5.173, 5.193], [8.042, 10.459, 7.684], [7.034, 8.044, 7.561], [0.086, 0.824, 7.62], [4.993, 6.322, 7.263], [9.786, 8.22, 6.055], [7.77, 4.099, 6.677], [8.237, 8.706, 9.844], [9.235, 4.966, 8.896], [5.096, 0.171, 9.54], [6.305, 4.276, 6.019], [5.329, 0.082, 6.3], [0.055, 2.892, 10.446], [7.97, 1.132, 6.572], [10.423, 5.112, 7.804], [3.07, 8.666, 11.323], [4.493, 3.365, 20.129], [1.273, -0.046, 19.192], [5.268, 6.86, 23.673], [9.327, 6.857, 20.07], [3.878, 8.788, 18.091], [6.516, 5.228, 18.066], [4.302, -0.182, 20.149], [6.845, 8.989, 18.757], [8.031, 1.608, 21.911], [1.311, 8.605, 23.299], [3.897, -0.144, 22.2], [9.766, 3.814, 15.737], [9.145, 3.358, 22.2], [5.167, 5.203, 19.525], [5.309, 5.103, 21.717], [9.438, 3.367, 20.144], [7.462, 7.33, 16.624], [6.413, 6.844, 19.954], [7.71, 6.854, 23.725], [2.459, -0.144, 23.724], [2.782, 5.106, 21.912], [9.378, 5.349, 18.004], [0.018, 6.858, 23.671], [3.626, 1.605, 18.115], [5.268, 3.356, 23.675], [0.061, 8.604, 21.714], [2.459, 3.356, 23.727], [1.31, 5.106, 23.299], [7.71, -0.145, 23.723], [6.563, 8.605, 23.3], [3.617, 0.154, 15.784], [1.311, 1.604, 23.299], [1.295, 3.266, 19.162], [0.059, 5.106, 21.713], [1.286, 6.713, 19.415], [0.304, 8.537, 19.372], [4.013, 6.673, 16.323], [2.782, 1.607, 21.911], [8.033, 8.605, 21.91], [8.03, 5.107, 21.909], [7.84, 6.899, 18.532], [0.101, 9.88, 15.295], [10.159, 1.662, 13.955], [3.52, 2.951, 15.767], [7.71, 3.357, 23.727], [5.309, 1.598, 21.717], [2.856, 6.913, 17.819], [0.058, 1.597, 21.715], [2.521, 3.353, 17.385], [6.455, 1.288, 18.258], [6.562, 1.604, 23.301], [5.164, 8.515, 19.625], [2.542, 10.245, 17.383], [0.133, 5.014, 19.591], [0.089, 1.655, 19.592], [9.99, 1.205, 15.932], [3.896, 3.357, 22.203], [4.999, 1.555, 19.554], [2.459, 6.856, 23.725], [5.31, 8.604, 21.717], [9.244, -0.054, 20.037], [9.147, -0.143, 22.198], [6.562, 5.106, 23.301], [2.782, 8.606, 21.91], [0.019, 3.358, 23.669], [3.897, 6.858, 22.2], [5.269, -0.143, 23.673], [0.018, -0.144, 23.671], [3.928, 6.837, 19.861], [8.08, -0.004, 18.264], [8.7, 8.248, 13.96], [9.147, 6.857, 22.198], [2.708, 1.494, 14.116], [1.359, 1.519, 16.633], [5.283, 1.715, 16.044], [6.208, 8.571, 13.141], [9.477, 1.534, 17.946], [1.456, 8.457, 17.525], [2.893, 5.424, 11.76], [9.904, 6.42, 15.681], [5.929, 5.786, 15.954], [5.209, 1.498, 13.709], [9.146, 8.369, 15.916], [9.268, 5.159, 13.86], [6.127, 3.631, 15.291], [8.181, 3.241, 13.032], [6.144, -0.003, 12.262], [3.641, 4.841, 18.191], [8.272, -0.007, 16.281], [1.266, 5.051, 17.118], [10.239, 9.721, 13.033], [6.101, 3.334, 13.349]]}, "run_times": ["melt and quench of 2 cells with the learned potential PET-MAD, 64 runs (164 atoms): 2,374 to 6,176 s each on 4 vCPUs (AMD EPYC, Intel Xeon).", "r²SCAN relaxation, 128 runs (164 atoms): 116 to 1,543 s each on 16 vCPUs (AMD EPYC, Intel Xeon).", "HSE06 single point, 4 runs (164 atoms): 417 to 856 s each on 16 vCPUs (AMD EPYC, Intel Xeon)."]}